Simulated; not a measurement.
{"material": "amorphous Al₀.₉P₀.₁O₁.₆ on 4H-SiC", "family": "amorphous insulators on GaN and silicon carbide", "design": {"channel": "4H-SiC", "host": "Al", "guest": "P", "share": 0.1, "nitrogen": 0}, "what": "one periodic stack of amorphous Al₀.₉P₀.₁O₁.₆ and 4H-SiC(0001), with two interfaces", "formula": "Al40C120H24O82P4Si120", "method": "Quenched from the melt with the learned potential PET-MAD, and partly relaxed in r²SCAN with the channel's inner planes held. The barriers use this stack's line-up, HSE06 edges for the channel, and dielectric-dependent PBE0 edges for the vibrating glass. The channel is two mirrored halves, whose backs are capped with hydrogen and face each other across a gap.", "check_against_measurements": {"summary": "Barriers for holes were compared with 18 photoemission values from three groups, mostly of simple oxides on GaN. A change of insulator within one group's values was 0.63 eV off, against 1.03 eV for predicting no change, but among the metal oxides alone it was hardly better than predicting no change. Barriers for electrons failed the same check (1.6 eV off, no better than no change), and oxynitrides, the interface's own dipole and the other properties are unchecked.", "properties": {"barrier for holes": {"bar": "missed, with an error in a change of 0.63 eV, where 0.5 was allowed and predicting no change gives 1.03", "least_change_taken_as_resolved": "0.65 eV"}}, "failed": {"barrier for electrons": "an error in a change of 1.63 eV, against a bar of 0.50 and 1.60 for predicting no change"}}, "known_limit": "Against 12 measured cases on GaN and SiC, ten of this method's conduction edges were within about 0.8 eV, as often high as low. MgO's was about 3 eV too low, and that of an oxide of Al and Ti 1.5 eV too high. So a change in the barrier for electrons between insulators was no better than predicting none.", "caveats": ["By our own rule, a cell is partly crystallised if its cations' strongest Bragg peak is over half a perfect crystal's. Glassy ones have 0.15 to 0.4 of it, and some lie between.", "The hybrid's gaps of these glasses can miss those of real films by about 2 eV either way. Silica's is 9.9 eV against a measured 8.9 (Afanas'ev and Stesmans, 2000), and MgO's barriers on GaN are 2.3 eV for holes and 0.1 for electrons, against a measured 1.2 and 2.8 (Supardan and colleagues, 2019)."], "against_photoemission": "This very pair wasn't compared. In the check's Al₂O₃ on 4H-SiC, the insulator's conduction edge over the channel's valence edge is 0.82 eV below one group's measured value, and the barrier for holes is 0.71 eV above one group's measured value. This design may miss by another amount.", "quench_ps": 13.8, "partly_crystallised": false, "strongest_bragg_peak_of_the_cations": 0.408, "barriers_ev": {"electrons": 0.953, "holes": 3.491}, "r2scan_gap_at_one_k_point_ev": 1.911, "largest_force_left_ev_angstrom": 1.019, "structure_from_learned_potential": {"lattice_angstrom": [[9.228, 5.328, 0.0], [-9.228, 5.328, 0.0], [0.0, 0.0, 44.856]], "sites_fractional": [["Si", 0.0049, 0.5055, 0.6094], ["Si", 0.1711, 0.8429, 0.6135], ["Si", 0.9993, 0.0025, 0.6098], ["Si", 0.1632, 0.3319, 0.6112], ["Si", 0.3403, 0.6736, 0.6134], ["Si", 0.3318, 0.1703, 0.6119], ["Si", 0.4987, 0.4995, 0.6106], ["Si", 0.6686, 0.8353, 0.6104], ["Si", 0.503, 0.0079, 0.6095], ["Si", 0.6686, 0.3384, 0.6109], ["Si", 0.8357, 0.6667, 0.6094], ["Si", 0.8319, 0.1729, 0.6117], ["C", 0.173, 0.6749, 0.5984], ["C", 0.3344, 0.0052, 0.5969], ["C", 0.1661, 0.1686, 0.5965], ["C", 0.3314, 0.5017, 0.598], ["C", 0.5034, 0.8376, 0.597], ["C", 0.5, 0.3342, 0.5969], ["C", 0.6677, 0.668, 0.5967], ["C", 0.8323, 0.0051, 0.5972], ["C", 0.6701, 0.1735, 0.5962], ["C", 0.8357, 0.5027, 0.596], ["C", 0.0013, 0.8354, 0.5968], ["C", 0.9995, 0.3347, 0.5967], ["Si", 0.1686, 0.669, 0.5557], ["Si", 0.333, 0.0008, 0.5551], ["Si", 0.1668, 0.1671, 0.5548], ["Si", 0.3325, 0.5003, 0.5555], ["Si", 0.5003, 0.8336, 0.555], ["Si", 0.4996, 0.3328, 0.555], ["Si", 0.6667, 0.6668, 0.5547], ["Si", 0.8328, 0.0012, 0.5549], ["Si", 0.6676, 0.1681, 0.5546], ["Si", 0.8335, 0.5004, 0.5544], ["Si", 0.0007, 0.8335, 0.5549], ["Si", 0.9996, 0.3329, 0.5548], ["C", 0.1667, 0.5, 0.5409], ["C", 0.3333, 0.8333, 0.5409], ["C", 0.1667, 1.0, 0.5409], ["C", 0.3333, 0.3333, 0.5409], ["C", 0.5, 0.6667, 0.5409], ["C", 0.5, 0.1667, 0.5409], ["C", 0.6667, 0.5, 0.5409], ["C", 0.8333, 0.8333, 0.5409], ["C", 0.6667, 1.0, 0.5409], ["C", 0.8333, 0.3333, 0.5409], ["C", 0.0, 0.6667, 0.5409], ["C", 0.0, 0.1667, 0.5409], ["Si", 0.1667, 0.5, 0.4987], ["Si", 0.3333, 0.8333, 0.4987], ["Si", 0.1667, 1.0, 0.4987], ["Si", 0.3333, 0.3333, 0.4987], ["Si", 0.5, 0.6667, 0.4987], ["Si", 0.5, 0.1667, 0.4987], ["Si", 0.6667, 0.5, 0.4987], ["Si", 0.8333, 0.8333, 0.4987], ["Si", 0.6667, 1.0, 0.4987], ["Si", 0.8333, 0.3333, 0.4987], ["Si", 0.0, 0.6667, 0.4987], ["Si", 0.0, 0.1667, 0.4987], ["C", 0.1667, 0.6667, 0.4846], ["C", 0.3333, 0.0, 0.4846], ["C", 0.1667, 0.1667, 0.4846], ["C", 0.3333, 0.5, 0.4846], ["C", 0.5, 0.8333, 0.4846], ["C", 0.5, 0.3333, 0.4846], ["C", 0.6667, 0.6667, 0.4846], ["C", 0.8333, 0.0, 0.4846], ["C", 0.6667, 0.1667, 0.4846], ["C", 0.8333, 0.5, 0.4846], ["C", 0.0, 0.8333, 0.4846], ["C", 0.0, 0.3333, 0.4846], ["Si", 0.1667, 0.6667, 0.4425], ["Si", 0.3333, 0.0, 0.4425], ["Si", 0.1667, 0.1667, 0.4425], ["Si", 0.3333, 0.5, 0.4425], ["Si", 0.5, 0.8333, 0.4425], ["Si", 0.5, 0.3333, 0.4425], ["Si", 0.6667, 0.6667, 0.4425], ["Si", 0.8333, 0.0, 0.4425], ["Si", 0.6667, 0.1667, 0.4425], ["Si", 0.8333, 0.5, 0.4425], ["Si", 0.0, 0.8333, 0.4425], ["Si", 0.0, 0.3333, 0.4425], ["C", 1.0, 0.5, 0.4286], ["C", 0.1667, 0.8333, 0.4286], ["C", 0.0, 0.0, 0.4286], ["C", 0.1667, 0.3333, 0.4286], ["C", 0.3333, 0.6667, 0.4286], ["C", 0.3333, 0.1667, 0.4286], ["C", 0.5, 0.5, 0.4286], ["C", 0.6667, 0.8333, 0.4286], ["C", 0.5, 1.0, 0.4286], ["C", 0.6667, 0.3333, 0.4286], ["C", 0.8333, 0.6667, 0.4286], ["C", 0.8333, 0.1667, 0.4286], ["Si", 1.0, 0.5, 0.3864], ["Si", 0.1667, 0.8333, 0.3864], ["Si", 0.0, 0.0, 0.3864], ["Si", 0.1667, 0.3333, 0.3864], ["Si", 0.3333, 0.6667, 0.3864], ["Si", 0.3333, 0.1667, 0.3864], ["Si", 0.5, 0.5, 0.3864], ["Si", 0.6667, 0.8333, 0.3864], ["Si", 0.5, 1.0, 0.3864], ["Si", 0.6667, 0.3333, 0.3864], ["Si", 0.8333, 0.6667, 0.3864], ["Si", 0.8333, 0.1667, 0.3864], ["C", 0.1667, 0.6667, 0.3723], ["C", 0.3333, 0.0, 0.3723], ["C", 0.1667, 0.1667, 0.3723], ["C", 0.3333, 0.5, 0.3723], ["C", 0.5, 0.8333, 0.3723], ["C", 0.5, 0.3333, 0.3723], ["C", 0.6667, 0.6667, 0.3723], ["C", 0.8333, 0.0, 0.3723], ["C", 0.6667, 0.1667, 0.3723], ["C", 0.8333, 0.5, 0.3723], ["C", 0.0, 0.8333, 0.3723], ["C", 0.0, 0.3333, 0.3723], ["H", 0.1667, 0.6667, 0.3485], ["H", 0.3333, 0.0, 0.3485], ["H", 0.1667, 0.1667, 0.3485], ["H", 0.3333, 0.5, 0.3485], ["H", 0.5, 0.8333, 0.3485], ["H", 0.5, 0.3333, 0.3485], ["H", 0.6667, 0.6667, 0.3485], ["H", 0.8333, 0.0, 0.3485], ["H", 0.6667, 0.1667, 0.3485], ["H", 0.8333, 0.5, 0.3485], ["H", 0.0, 0.8333, 0.3485], ["H", 0.0, 0.3333, 0.3485], ["Si", 0.0007, 0.5018, 0.0005], ["Si", 0.1681, 0.8376, 0.001], ["Si", 0.0025, 0.0037, 0.0003], ["Si", 0.167, 0.3366, 0.0006], ["Si", 0.3314, 0.6665, 0.0003], ["Si", 0.3339, 0.1676, 0.9998], ["Si", 0.5035, 0.505, 0.9983], ["Si", 0.6657, 0.8332, 0.9988], ["Si", 0.4969, 0.9987, 0.9986], ["Si", 0.6685, 0.3339, 0.9984], ["Si", 0.8322, 0.6691, 0.0006], ["Si", 0.8418, 0.1704, 0.9991], ["C", 0.166, 0.6702, 0.0145], ["C", 0.3341, 0.0026, 0.0146], ["C", 0.1678, 0.1692, 0.0143], ["C", 0.335, 0.5007, 0.014], ["C", 0.4998, 0.8346, 0.0137], ["C", 0.5019, 0.3351, 0.0126], ["C", 0.6668, 0.6685, 0.0146], ["C", 0.8343, 0.0002, 0.0133], ["C", 0.6684, 0.1667, 0.0121], ["C", 0.8319, 0.5007, 0.0136], ["C", 0.0009, 0.8364, 0.0145], ["C", 0.0028, 0.337, 0.0153], ["Si", 0.1666, 0.6673, 0.0562], ["Si", 0.3336, 0.0004, 0.0562], ["Si", 0.1667, 0.167, 0.0562], ["Si", 0.3338, 0.5001, 0.0558], ["Si", 0.5002, 0.8337, 0.0556], ["Si", 0.5007, 0.3339, 0.0553], ["Si", 0.6663, 0.6669, 0.056], ["Si", 0.8333, 0.9998, 0.0556], ["Si", 0.667, 0.1667, 0.0551], ["Si", 0.8325, 0.4996, 0.0558], ["Si", 0.0, 0.834, 0.0563], ["Si", 0.0006, 0.3339, 0.0564], ["C", 0.1667, 0.5, 0.07], ["C", 0.3333, 0.8333, 0.07], ["C", 0.1667, 1.0, 0.07], ["C", 0.3333, 0.3333, 0.07], ["C", 0.5, 0.6667, 0.07], ["C", 0.5, 0.1667, 0.07], ["C", 0.6667, 0.5, 0.07], ["C", 0.8333, 0.8333, 0.07], ["C", 0.6667, 1.0, 0.07], ["C", 0.8333, 0.3333, 0.07], ["C", 0.0, 0.6667, 0.07], ["C", 0.0, 0.1667, 0.07], ["Si", 0.1667, 0.5, 0.1123], ["Si", 0.3333, 0.8333, 0.1123], ["Si", 0.1667, 1.0, 0.1123], ["Si", 0.3333, 0.3333, 0.1123], ["Si", 0.5, 0.6667, 0.1123], ["Si", 0.5, 0.1667, 0.1123], ["Si", 0.6667, 0.5, 0.1123], ["Si", 0.8333, 0.8333, 0.1123], ["Si", 0.6667, 1.0, 0.1123], ["Si", 0.8333, 0.3333, 0.1123], ["Si", 0.0, 0.6667, 0.1123], ["Si", 0.0, 0.1667, 0.1123], ["C", 0.1667, 0.6667, 0.1263], ["C", 0.3333, 0.0, 0.1263], ["C", 0.1667, 0.1667, 0.1263], ["C", 0.3333, 0.5, 0.1263], ["C", 0.5, 0.8333, 0.1263], ["C", 0.5, 0.3333, 0.1263], ["C", 0.6667, 0.6667, 0.1263], ["C", 0.8333, 0.0, 0.1263], ["C", 0.6667, 0.1667, 0.1263], ["C", 0.8333, 0.5, 0.1263], ["C", 0.0, 0.8333, 0.1263], ["C", 0.0, 0.3333, 0.1263], ["Si", 0.1667, 0.6667, 0.1684], ["Si", 0.3333, 0.0, 0.1684], ["Si", 0.1667, 0.1667, 0.1684], ["Si", 0.3333, 0.5, 0.1684], ["Si", 0.5, 0.8333, 0.1684], ["Si", 0.5, 0.3333, 0.1684], ["Si", 0.6667, 0.6667, 0.1684], ["Si", 0.8333, 0.0, 0.1684], ["Si", 0.6667, 0.1667, 0.1684], ["Si", 0.8333, 0.5, 0.1684], ["Si", 0.0, 0.8333, 0.1684], ["Si", 0.0, 0.3333, 0.1684], ["C", 1.0, 0.5, 0.1823], ["C", 0.1667, 0.8333, 0.1823], ["C", 0.0, 0.0, 0.1823], ["C", 0.1667, 0.3333, 0.1823], ["C", 0.3333, 0.6667, 0.1823], ["C", 0.3333, 0.1667, 0.1823], ["C", 0.5, 0.5, 0.1823], ["C", 0.6667, 0.8333, 0.1823], ["C", 0.5, 1.0, 0.1823], ["C", 0.6667, 0.3333, 0.1823], ["C", 0.8333, 0.6667, 0.1823], ["C", 0.8333, 0.1667, 0.1823], ["Si", 1.0, 0.5, 0.2245], ["Si", 0.1667, 0.8333, 0.2245], ["Si", 0.0, 0.0, 0.2245], ["Si", 0.1667, 0.3333, 0.2245], ["Si", 0.3333, 0.6667, 0.2245], ["Si", 0.3333, 0.1667, 0.2245], ["Si", 0.5, 0.5, 0.2245], ["Si", 0.6667, 0.8333, 0.2245], ["Si", 0.5, 1.0, 0.2245], ["Si", 0.6667, 0.3333, 0.2245], ["Si", 0.8333, 0.6667, 0.2245], ["Si", 0.8333, 0.1667, 0.2245], ["C", 0.1667, 0.6667, 0.2386], ["C", 0.3333, 0.0, 0.2386], ["C", 0.1667, 0.1667, 0.2386], ["C", 0.3333, 0.5, 0.2386], ["C", 0.5, 0.8333, 0.2386], ["C", 0.5, 0.3333, 0.2386], ["C", 0.6667, 0.6667, 0.2386], ["C", 0.8333, 0.0, 0.2386], ["C", 0.6667, 0.1667, 0.2386], ["C", 0.8333, 0.5, 0.2386], ["C", 0.0, 0.8333, 0.2386], ["C", 0.0, 0.3333, 0.2386], ["H", 0.1667, 0.6667, 0.2624], ["H", 0.3333, 0.0, 0.2624], ["H", 0.1667, 0.1667, 0.2624], ["H", 0.3333, 0.5, 0.2624], ["H", 0.5, 0.8333, 0.2624], ["H", 0.5, 0.3333, 0.2624], ["H", 0.6667, 0.6667, 0.2624], ["H", 0.8333, 0.0, 0.2624], ["H", 0.6667, 0.1667, 0.2624], ["H", 0.8333, 0.5, 0.2624], ["H", 0.0, 0.8333, 0.2624], ["H", 0.0, 0.3333, 0.2624], ["O", 0.5463, 0.9128, 0.8087], ["O", 0.667, 0.5115, 0.6976], ["Al", 0.9933, 0.8293, 0.9484], ["O", 0.5791, 0.9376, 0.6926], ["Al", 0.8257, 0.6326, 0.8224], ["O", 0.8441, 0.6873, 0.9647], ["O", 0.8838, 0.4344, 0.6929], ["Al", 0.4667, 0.1434, 0.8788], ["O", 0.9993, 0.4929, 0.965], ["O", 0.1336, 0.0618, 0.6948], ["P", 0.2179, 0.7582, 0.7409], ["O", 0.1993, 0.6865, 0.7719], ["O", 0.8114, 0.2841, 0.9219], ["Al", 0.7904, 0.2227, 0.8432], ["P", 0.0812, 0.9347, 0.8262], ["Al", 0.6486, 0.1033, 0.6723], ["O", 0.8526, 0.8076, 0.6993], ["O", 0.7245, 0.449, 0.9098], ["O", 0.9492, 0.1774, 0.832], ["Al", 0.5355, 0.9164, 0.8475], ["O", 0.9814, 0.99, 0.6456], ["Al", 0.8436, 0.781, 0.8826], ["O", 0.9479, 0.3694, 0.7494], ["O", 0.1792, 0.379, 0.8619], ["O", 0.4676, 0.4649, 0.8747], ["O", 0.3186, 0.1605, 0.9634], ["O", 0.6865, 0.7151, 0.9054], ["Al", 0.9752, 0.3576, 0.6687], ["O", 0.7714, 0.8823, 0.7965], ["O", 0.1405, 0.8472, 0.7379], ["O", 0.1623, 0.8518, 0.9637], ["O", 0.2326, 0.0084, 0.8095], ["O", 0.5026, 0.2948, 0.8049], ["O", 0.1348, 0.313, 0.6475], ["Al", 0.8921, 0.3962, 0.7869], ["O", 0.1251, 0.8935, 0.8595], ["O", 0.485, 0.4102, 0.7584], ["O", 0.9872, 0.7884, 0.8103], ["O", 0.9107, 0.3853, 0.8644], ["O", 0.3335, 0.1879, 0.8608], ["Al", 0.8497, 0.8346, 0.6627], ["O", 0.3343, 0.3517, 0.7005], ["Al", 0.2592, 0.0222, 0.6735], ["Al", 0.4943, 0.4785, 0.6835], ["O", 0.3125, 0.1716, 0.6479], ["O", 0.8353, 0.665, 0.6471], ["O", 0.5159, 0.5206, 0.9626], ["Al", 0.297, 0.323, 0.8786], ["O", 0.0031, 0.4997, 0.6452], ["Al", 0.7768, 0.4405, 0.8719], ["O", 0.0654, 0.3218, 0.6983], ["Al", 0.1807, 0.1836, 0.9473], ["O", 0.2801, 0.3173, 0.8116], ["Al", 0.1067, 0.4488, 0.7282], ["Al", 0.3339, 0.1883, 0.8208], ["O", 0.2817, 0.7907, 0.917], ["Al", 0.0947, 0.4779, 0.8757], ["Al", 0.5191, 0.7766, 0.6735], ["Al", 0.6101, 0.7441, 0.818], ["O", 0.248, 0.4582, 0.75], ["O", 0.2832, 0.012, 0.9054], ["Al", 0.1218, 0.3188, 0.8246], ["O", 0.3904, 0.0533, 0.6985], ["Al", 0.2721, 0.6289, 0.9281], ["O", 0.647, 0.5944, 0.8119], ["Al", 0.9764, 0.3474, 0.9429], ["O", 0.2253, 0.16, 0.7507], ["Al", 0.1682, 0.2358, 0.6811], ["Al", 0.327, 0.9476, 0.9387], ["Al", 0.5832, 0.6748, 0.9393], ["Al", 0.696, 0.681, 0.7157], ["Al", 0.7985, 0.3428, 0.7266], ["O", 0.4316, 0.639, 0.9152], ["O", 0.5357, 0.1127, 0.7597], ["O", 0.6746, 0.1875, 0.7074], ["P", 0.7852, 0.9027, 0.7629], ["O", 0.1775, 0.8685, 0.6491], ["O", 0.3171, 0.6556, 0.9652], ["O", 0.6608, 0.8246, 0.9631], ["O", 0.8765, 0.1848, 0.9643], ["P", 0.6875, 0.3125, 0.9276], ["O", 0.7373, 0.397, 0.757], ["Al", 0.5587, 0.2897, 0.7684], ["O", 0.5181, 0.0283, 0.6447], ["O", 0.1805, 0.6567, 0.8666], ["O", 0.6891, 0.7484, 0.75], ["O", 0.8576, 0.4968, 0.8118], ["O", 0.094, 0.4372, 0.8019], ["O", 0.6824, 0.3525, 0.6471], ["O", 0.4702, 0.9918, 0.9632], ["O", 0.4292, 0.6051, 0.7976], ["O", 0.8259, 0.1885, 0.6503], ["O", 0.7616, 0.2175, 0.8025], ["O", 0.4977, 0.4928, 0.646], ["Al", 0.6348, 0.0547, 0.7835], ["O", 0.5425, 0.1879, 0.9162], ["Al", 0.8643, 0.0061, 0.8492], ["O", 0.9395, 0.9657, 0.7515], ["Al", 0.121, 0.0079, 0.8912], ["O", 0.9962, 0.8305, 0.9105], ["O", 0.6695, 0.3356, 0.9614], ["O", 0.7662, 0.8127, 0.8477], ["O", 0.7208, 0.0015, 0.7553], ["O", 0.9527, 0.9919, 0.8809], ["Al", 0.525, 0.6424, 0.8822], ["Al", 0.1055, 0.9987, 0.7341], ["Al", 0.2585, 0.5649, 0.7837], ["O", 0.6807, 0.828, 0.6478], ["O", 0.3712, 0.6901, 0.649], ["O", 0.5051, 0.7396, 0.8527], ["O", 0.1916, 0.1975, 0.9086], ["O", 0.7154, 0.0428, 0.8577], ["O", 0.3802, 0.8465, 0.7358], ["O", 0.1585, 0.3221, 0.9636], ["Al", 0.2424, 0.8303, 0.8795], ["O", 0.8293, 0.6204, 0.8626], ["O", 0.641, 0.2608, 0.8595], ["Al", 0.502, 0.0231, 0.7218], ["O", 0.1533, 0.629, 0.7185], ["Al", 0.4754, 0.4595, 0.7979], ["Al", 0.3154, 0.3374, 0.7412], ["Al", 0.7891, 0.5002, 0.6709], ["O", 0.4196, 0.9656, 0.8645], ["O", 0.1135, 0.4634, 0.9155], ["O", 0.0249, 0.0071, 0.9625], ["O", 0.5339, 0.6517, 0.6969]]}, "structure_after_r2scan": {"lattice_angstrom": [[9.228, 5.328, 0.0], [-9.228, 5.328, 0.0], [0.0, 0.0, 44.856]], "sites_fractional": [["Si", 0.0006, 0.5034, 0.6096], ["Si", 0.1688, 0.8399, 0.6131], ["Si", 0.9979, 0.0011, 0.6097], ["Si", 0.1623, 0.3323, 0.6104], ["Si", 0.3391, 0.6712, 0.6133], ["Si", 0.3283, 0.1687, 0.612], ["Si", 0.4976, 0.4977, 0.6106], ["Si", 0.6672, 0.8329, 0.6102], ["Si", 0.5011, 0.0065, 0.6099], ["Si", 0.6665, 0.3361, 0.6109], ["Si", 0.8346, 0.6656, 0.6092], ["Si", 0.8298, 0.1692, 0.611], ["C", 0.1704, 0.6716, 0.599], ["C", 0.3326, 0.0039, 0.5973], ["C", 0.1643, 0.1678, 0.5966], ["C", 0.3311, 0.5007, 0.5978], ["C", 0.502, 0.8366, 0.5974], ["C", 0.4977, 0.3318, 0.5973], ["C", 0.6663, 0.666, 0.5968], ["C", 0.8311, 0.0027, 0.5971], ["C", 0.6681, 0.1712, 0.5963], ["C", 0.8335, 0.5012, 0.596], ["C", 0.0002, 0.8344, 0.5968], ["C", 0.9977, 0.334, 0.5968], ["Si", 0.168, 0.6682, 0.5558], ["Si", 0.3329, 0.0008, 0.5552], ["Si", 0.1666, 0.1668, 0.5547], ["Si", 0.3326, 0.5001, 0.5553], ["Si", 0.5002, 0.8336, 0.5551], ["Si", 0.4992, 0.3322, 0.5551], ["Si", 0.6665, 0.6664, 0.5547], ["Si", 0.8325, 0.0008, 0.5548], ["Si", 0.6673, 0.1677, 0.5546], ["Si", 0.8332, 0.5001, 0.5543], ["Si", 0.0005, 0.8333, 0.5548], ["Si", 0.9992, 0.333, 0.5547], ["C", 0.1667, 0.5, 0.5409], ["C", 0.3333, 0.8333, 0.5409], ["C", 0.1667, 1.0, 0.5409], ["C", 0.3333, 0.3333, 0.5409], ["C", 0.5, 0.6667, 0.5409], ["C", 0.5, 0.1667, 0.5409], ["C", 0.6667, 0.5, 0.5409], ["C", 0.8333, 0.8333, 0.5409], ["C", 0.6667, 1.0, 0.5409], ["C", 0.8333, 0.3333, 0.5409], ["C", 0.0, 0.6667, 0.5409], ["C", 0.0, 0.1667, 0.5409], ["Si", 0.1667, 0.5, 0.4987], ["Si", 0.3333, 0.8333, 0.4987], ["Si", 0.1667, 1.0, 0.4987], ["Si", 0.3333, 0.3333, 0.4987], ["Si", 0.5, 0.6667, 0.4987], ["Si", 0.5, 0.1667, 0.4987], ["Si", 0.6667, 0.5, 0.4987], ["Si", 0.8333, 0.8333, 0.4987], ["Si", 0.6667, 1.0, 0.4987], ["Si", 0.8333, 0.3333, 0.4987], ["Si", 0.0, 0.6667, 0.4987], ["Si", 0.0, 0.1667, 0.4987], ["C", 0.1667, 0.6667, 0.4846], ["C", 0.3333, 0.0, 0.4846], ["C", 0.1667, 0.1667, 0.4846], ["C", 0.3333, 0.5, 0.4846], ["C", 0.5, 0.8333, 0.4846], ["C", 0.5, 0.3333, 0.4846], ["C", 0.6667, 0.6667, 0.4846], ["C", 0.8333, 0.0, 0.4846], ["C", 0.6667, 0.1667, 0.4846], ["C", 0.8333, 0.5, 0.4846], ["C", 0.0, 0.8333, 0.4846], ["C", 0.0, 0.3333, 0.4846], ["Si", 0.1667, 0.6667, 0.4425], ["Si", 0.3333, 0.0, 0.4425], ["Si", 0.1667, 0.1667, 0.4425], ["Si", 0.3333, 0.5, 0.4425], ["Si", 0.5, 0.8333, 0.4425], ["Si", 0.5, 0.3333, 0.4425], ["Si", 0.6667, 0.6667, 0.4425], ["Si", 0.8333, 0.0, 0.4425], ["Si", 0.6667, 0.1667, 0.4425], ["Si", 0.8333, 0.5, 0.4425], ["Si", 0.0, 0.8333, 0.4425], ["Si", 0.0, 0.3333, 0.4425], ["C", 1.0, 0.5, 0.4286], ["C", 0.1667, 0.8333, 0.4286], ["C", 0.0, 0.0, 0.4286], ["C", 0.1667, 0.3333, 0.4286], ["C", 0.3333, 0.6667, 0.4286], ["C", 0.3333, 0.1667, 0.4286], ["C", 0.5, 0.5, 0.4286], ["C", 0.6667, 0.8333, 0.4286], ["C", 0.5, 1.0, 0.4286], ["C", 0.6667, 0.3333, 0.4286], ["C", 0.8333, 0.6667, 0.4286], ["C", 0.8333, 0.1667, 0.4286], ["Si", 1.0, 0.5, 0.3864], ["Si", 0.1667, 0.8333, 0.3864], ["Si", 0.0, 0.0, 0.3864], ["Si", 0.1667, 0.3333, 0.3864], ["Si", 0.3333, 0.6667, 0.3864], ["Si", 0.3333, 0.1667, 0.3864], ["Si", 0.5, 0.5, 0.3864], ["Si", 0.6667, 0.8333, 0.3864], ["Si", 0.5, 1.0, 0.3864], ["Si", 0.6667, 0.3333, 0.3864], ["Si", 0.8333, 0.6667, 0.3864], ["Si", 0.8333, 0.1667, 0.3864], ["C", 0.1667, 0.6667, 0.3723], ["C", 0.3333, 0.0, 0.3723], ["C", 0.1667, 0.1667, 0.3723], ["C", 0.3333, 0.5, 0.3723], ["C", 0.5, 0.8333, 0.3723], ["C", 0.5, 0.3333, 0.3723], ["C", 0.6667, 0.6667, 0.3723], ["C", 0.8333, 0.0, 0.3723], ["C", 0.6667, 0.1667, 0.3723], ["C", 0.8333, 0.5, 0.3723], ["C", 0.0, 0.8333, 0.3723], ["C", 0.0, 0.3333, 0.3723], ["H", 0.1667, 0.6667, 0.3485], ["H", 0.3333, 0.0, 0.3485], ["H", 0.1667, 0.1667, 0.3485], ["H", 0.3333, 0.5, 0.3485], ["H", 0.5, 0.8333, 0.3485], ["H", 0.5, 0.3333, 0.3485], ["H", 0.6667, 0.6667, 0.3485], ["H", 0.8333, 0.0, 0.3485], ["H", 0.6667, 0.1667, 0.3485], ["H", 0.8333, 0.5, 0.3485], ["H", 0.0, 0.8333, 0.3485], ["H", 0.0, 0.3333, 0.3485], ["Si", 0.9991, 0.4985, 0.0006], ["Si", 0.1659, 0.8334, 0.0015], ["Si", 0.9994, 0.9999, 0.0011], ["Si", 0.1652, 0.3342, 0.0012], ["Si", 0.3307, 0.6628, 0.0012], ["Si", 0.3329, 0.1645, 0.0001], ["Si", 0.5019, 0.5007, 0.999], ["Si", 0.6634, 0.8292, 0.999], ["Si", 0.4952, 0.9948, 0.9992], ["Si", 0.6662, 0.3297, 0.9994], ["Si", 0.8296, 0.6648, 0.0006], ["Si", 0.8383, 0.1661, 0.9998], ["C", 0.1647, 0.6669, 0.0143], ["C", 0.3321, 0.9992, 0.0145], ["C", 0.1662, 0.1664, 0.0142], ["C", 0.3338, 0.4972, 0.0143], ["C", 0.4988, 0.8316, 0.0138], ["C", 0.5004, 0.3317, 0.0128], ["C", 0.6655, 0.6654, 0.0145], ["C", 0.8317, 0.9965, 0.0134], ["C", 0.6663, 0.1632, 0.0124], ["C", 0.8306, 0.4976, 0.0134], ["C", 0.9989, 0.8327, 0.0143], ["C", 0.0006, 0.3339, 0.0153], ["Si", 0.1663, 0.6668, 0.0563], ["Si", 0.3332, 0.9998, 0.0563], ["Si", 0.1665, 0.1667, 0.0563], ["Si", 0.3336, 0.4993, 0.0561], ["Si", 0.5001, 0.8332, 0.0558], ["Si", 0.5002, 0.3332, 0.0556], ["Si", 0.6661, 0.6664, 0.0561], ["Si", 0.8328, 0.999, 0.0558], ["Si", 0.6666, 0.1659, 0.0554], ["Si", 0.8323, 0.4992, 0.0559], ["Si", 0.9996, 0.8333, 0.0564], ["Si", 0.0003, 0.3336, 0.0565], ["C", 0.1667, 0.5, 0.07], ["C", 0.3333, 0.8333, 0.07], ["C", 0.1667, 1.0, 0.07], ["C", 0.3333, 0.3333, 0.07], ["C", 0.5, 0.6667, 0.07], ["C", 0.5, 0.1667, 0.07], ["C", 0.6667, 0.5, 0.07], ["C", 0.8333, 0.8333, 0.07], ["C", 0.6667, 1.0, 0.07], ["C", 0.8333, 0.3333, 0.07], ["C", 0.0, 0.6667, 0.07], ["C", 0.0, 0.1667, 0.07], ["Si", 0.1667, 0.5, 0.1123], ["Si", 0.3333, 0.8333, 0.1123], ["Si", 0.1667, 1.0, 0.1123], ["Si", 0.3333, 0.3333, 0.1123], ["Si", 0.5, 0.6667, 0.1123], ["Si", 0.5, 0.1667, 0.1123], ["Si", 0.6667, 0.5, 0.1123], ["Si", 0.8333, 0.8333, 0.1123], ["Si", 0.6667, 1.0, 0.1123], ["Si", 0.8333, 0.3333, 0.1123], ["Si", 0.0, 0.6667, 0.1123], ["Si", 0.0, 0.1667, 0.1123], ["C", 0.1667, 0.6667, 0.1263], ["C", 0.3333, 0.0, 0.1263], ["C", 0.1667, 0.1667, 0.1263], ["C", 0.3333, 0.5, 0.1263], ["C", 0.5, 0.8333, 0.1263], ["C", 0.5, 0.3333, 0.1263], ["C", 0.6667, 0.6667, 0.1263], ["C", 0.8333, 0.0, 0.1263], ["C", 0.6667, 0.1667, 0.1263], ["C", 0.8333, 0.5, 0.1263], ["C", 0.0, 0.8333, 0.1263], ["C", 0.0, 0.3333, 0.1263], ["Si", 0.1667, 0.6667, 0.1684], ["Si", 0.3333, 0.0, 0.1684], ["Si", 0.1667, 0.1667, 0.1684], ["Si", 0.3333, 0.5, 0.1684], ["Si", 0.5, 0.8333, 0.1684], ["Si", 0.5, 0.3333, 0.1684], ["Si", 0.6667, 0.6667, 0.1684], ["Si", 0.8333, 0.0, 0.1684], ["Si", 0.6667, 0.1667, 0.1684], ["Si", 0.8333, 0.5, 0.1684], ["Si", 0.0, 0.8333, 0.1684], ["Si", 0.0, 0.3333, 0.1684], ["C", 1.0, 0.5, 0.1823], ["C", 0.1667, 0.8333, 0.1823], ["C", 0.0, 0.0, 0.1823], ["C", 0.1667, 0.3333, 0.1823], ["C", 0.3333, 0.6667, 0.1823], ["C", 0.3333, 0.1667, 0.1823], ["C", 0.5, 0.5, 0.1823], ["C", 0.6667, 0.8333, 0.1823], ["C", 0.5, 1.0, 0.1823], ["C", 0.6667, 0.3333, 0.1823], ["C", 0.8333, 0.6667, 0.1823], ["C", 0.8333, 0.1667, 0.1823], ["Si", 1.0, 0.5, 0.2245], ["Si", 0.1667, 0.8333, 0.2245], ["Si", 0.0, 0.0, 0.2245], ["Si", 0.1667, 0.3333, 0.2245], ["Si", 0.3333, 0.6667, 0.2245], ["Si", 0.3333, 0.1667, 0.2245], ["Si", 0.5, 0.5, 0.2245], ["Si", 0.6667, 0.8333, 0.2245], ["Si", 0.5, 1.0, 0.2245], ["Si", 0.6667, 0.3333, 0.2245], ["Si", 0.8333, 0.6667, 0.2245], ["Si", 0.8333, 0.1667, 0.2245], ["C", 0.1667, 0.6667, 0.2386], ["C", 0.3333, 0.0, 0.2386], ["C", 0.1667, 0.1667, 0.2386], ["C", 0.3333, 0.5, 0.2386], ["C", 0.5, 0.8333, 0.2386], ["C", 0.5, 0.3333, 0.2386], ["C", 0.6667, 0.6667, 0.2386], ["C", 0.8333, 0.0, 0.2386], ["C", 0.6667, 0.1667, 0.2386], ["C", 0.8333, 0.5, 0.2386], ["C", 0.0, 0.8333, 0.2386], ["C", 0.0, 0.3333, 0.2386], ["H", 0.1667, 0.6667, 0.2624], ["H", 0.3333, 0.0, 0.2624], ["H", 0.1667, 0.1667, 0.2624], ["H", 0.3333, 0.5, 0.2624], ["H", 0.5, 0.8333, 0.2624], ["H", 0.5, 0.3333, 0.2624], ["H", 0.6667, 0.6667, 0.2624], ["H", 0.8333, 0.0, 0.2624], ["H", 0.6667, 0.1667, 0.2624], ["H", 0.8333, 0.5, 0.2624], ["H", 0.0, 0.8333, 0.2624], ["H", 0.0, 0.3333, 0.2624], ["O", 0.545, 0.8945, 0.809], ["O", 0.6792, 0.5089, 0.6969], ["Al", 0.9887, 0.826, 0.949], ["O", 0.5737, 0.9248, 0.6922], ["Al", 0.8022, 0.6019, 0.8232], ["O", 0.8405, 0.6818, 0.9643], ["O", 0.8848, 0.418, 0.6934], ["Al", 0.4656, 0.1269, 0.8797], ["O", 0.9987, 0.4887, 0.9647], ["O", 0.132, 0.0546, 0.6952], ["P", 0.2128, 0.7445, 0.742], ["O", 0.2025, 0.6829, 0.774], ["O", 0.8083, 0.2779, 0.9219], ["Al", 0.7861, 0.2073, 0.8426], ["P", 0.0974, 0.874, 0.827], ["Al", 0.6502, 0.0919, 0.6717], ["O", 0.854, 0.812, 0.6996], ["O", 0.7157, 0.4367, 0.9101], ["O", 0.9459, 0.1566, 0.8289], ["Al", 0.5361, 0.8995, 0.8477], ["O", 0.982, 0.9905, 0.6458], ["Al", 0.837, 0.7622, 0.882], ["O", 0.9354, 0.3477, 0.7493], ["O", 0.1676, 0.3543, 0.8624], ["O", 0.4601, 0.4451, 0.8751], ["O", 0.3163, 0.156, 0.9635], ["O", 0.6833, 0.7018, 0.9052], ["Al", 0.9804, 0.3473, 0.6674], ["O", 0.7705, 0.8675, 0.7983], ["O", 0.1366, 0.835, 0.7403], ["O", 0.1576, 0.8452, 0.9633], ["O", 0.2069, 0.0022, 0.8102], ["O", 0.493, 0.2719, 0.804], ["O", 0.1326, 0.3146, 0.6472], ["Al", 0.8681, 0.3742, 0.7847], ["O", 0.1324, 0.8453, 0.8572], ["O", 0.4793, 0.3959, 0.7579], ["O", 0.9632, 0.7761, 0.8112], ["O", 0.9082, 0.3703, 0.8638], ["O", 0.3215, 0.1631, 0.862], ["Al", 0.8515, 0.8328, 0.6625], ["O", 0.3384, 0.3428, 0.6996], ["Al", 0.2542, 0.0129, 0.6731], ["Al", 0.5029, 0.4704, 0.6831], ["O", 0.301, 0.1673, 0.6488], ["O", 0.8388, 0.6642, 0.6472], ["O", 0.514, 0.5115, 0.9631], ["Al", 0.2888, 0.3069, 0.8798], ["O", 0.9858, 0.4914, 0.6459], ["Al", 0.7735, 0.4209, 0.8737], ["O", 0.0656, 0.3073, 0.6979], ["Al", 0.1756, 0.1771, 0.9493], ["O", 0.2773, 0.3065, 0.8125], ["Al", 0.0939, 0.4272, 0.7278], ["Al", 0.3323, 0.1832, 0.8225], ["O", 0.2854, 0.7743, 0.9192], ["Al", 0.0914, 0.4592, 0.8765], ["Al", 0.5183, 0.7634, 0.6731], ["Al", 0.5947, 0.7242, 0.8171], ["O", 0.2375, 0.4393, 0.7498], ["O", 0.2774, 0.986, 0.9043], ["Al", 0.116, 0.3056, 0.824], ["O", 0.3742, 0.035, 0.7], ["Al", 0.2696, 0.6087, 0.93], ["O", 0.6313, 0.5724, 0.8128], ["Al", 0.9726, 0.3386, 0.9442], ["O", 0.2345, 0.1487, 0.7512], ["Al", 0.1755, 0.2267, 0.6779], ["Al", 0.3229, 0.9319, 0.9402], ["Al", 0.5829, 0.6653, 0.9403], ["Al", 0.7018, 0.6753, 0.7152], ["Al", 0.7887, 0.3261, 0.7255], ["O", 0.4279, 0.6205, 0.9157], ["O", 0.5244, 0.0872, 0.7595], ["O", 0.662, 0.1719, 0.707], ["P", 0.7901, 0.8887, 0.7641], ["O", 0.1739, 0.862, 0.649], ["O", 0.3192, 0.6472, 0.9661], ["O", 0.6582, 0.8177, 0.963], ["O", 0.8704, 0.1773, 0.9647], ["P", 0.6817, 0.3019, 0.9286], ["O", 0.7221, 0.3693, 0.7572], ["Al", 0.5392, 0.2625, 0.7667], ["O", 0.5148, 0.0282, 0.6453], ["O", 0.1875, 0.6387, 0.8678], ["O", 0.7003, 0.7337, 0.7514], ["O", 0.8572, 0.4897, 0.8096], ["O", 0.0918, 0.426, 0.8024], ["O", 0.6801, 0.3498, 0.6471], ["O", 0.469, 0.9853, 0.9635], ["O", 0.4227, 0.591, 0.7963], ["O", 0.8249, 0.1804, 0.6501], ["O", 0.7499, 0.1991, 0.8027], ["O", 0.4946, 0.4898, 0.6461], ["Al", 0.629, 0.0352, 0.7827], ["O", 0.5371, 0.1756, 0.9166], ["Al", 0.854, 0.984, 0.8448], ["O", 0.9475, 0.9577, 0.7545], ["Al", 0.1259, 0.0043, 0.8926], ["O", 0.9882, 0.8354, 0.9103], ["O", 0.6644, 0.3255, 0.9618], ["O", 0.755, 0.7914, 0.8488], ["O", 0.7224, 0.9841, 0.7563], ["O", 0.9857, 0.9789, 0.8683], ["Al", 0.5193, 0.624, 0.8827], ["Al", 0.1088, 0.9907, 0.7336], ["Al", 0.2501, 0.5484, 0.7829], ["O", 0.6806, 0.8239, 0.648], ["O", 0.3685, 0.6838, 0.6492], ["O", 0.497, 0.7205, 0.853], ["O", 0.1846, 0.181, 0.9097], ["O", 0.7166, 0.0275, 0.8574], ["O", 0.3734, 0.8262, 0.7347], ["O", 0.1544, 0.3185, 0.9637], ["Al", 0.258, 0.8097, 0.8823], ["O", 0.8267, 0.6014, 0.8628], ["O", 0.6375, 0.2443, 0.8599], ["Al", 0.4923, 0.0032, 0.7201], ["O", 0.1379, 0.6102, 0.7214], ["Al", 0.4651, 0.4434, 0.7961], ["Al", 0.3112, 0.3244, 0.7394], ["Al", 0.806, 0.4957, 0.669], ["O", 0.4226, 0.9505, 0.865], ["O", 0.1101, 0.4476, 0.9159], ["O", 0.0211, 0.0023, 0.9627], ["O", 0.5372, 0.6423, 0.6974]]}, "definitions": "The barrier for holes is the channel's valence edge less the insulator's, and that for electrons is the insulator's conduction edge less the channel's. By our own rule, the glass's valence edge passes over one filled level for every 20 anions, which in oxides usually puts it 0.2 to 0.7 eV under the highest, and with nitrogen can put it further. Its conduction edge passes over up to as many empty levels that are spread over fewer than ten atoms.", "run_times": ["r²SCAN and HSE06 on the channel's crystal (8 atoms): 8 s on 16 vCPUs (Intel Xeon).", "melt, quench and vibrations of the glass with PET-MAD, 6 runs (125 atoms): 2,635 to 2,903 s each on 4 vCPUs (AMD EPYC).", "r²SCAN relaxation of the glass in the DFT code, 6 runs (125 atoms): 137 to 441 s each on 16 vCPUs (AMD EPYC, Intel Xeon).", "levels of the glass in the DFT code, once with HSE06 and twice with dielectric-dependent PBE0, 6 runs (125 atoms): 183 to 365 s each on 16 vCPUs (AMD EPYC, Intel Xeon).", "melt and quench of the insulator on the channel with PET-MAD, 10 runs (294 atoms): 585 to 1,849 s each on 16 vCPUs (AMD EPYC, Intel Xeon).", "r²SCAN relaxation of the stack in the DFT code, 10 runs (390 atoms): 152 to 648 s each on 16 vCPUs (Intel Xeon)."]}